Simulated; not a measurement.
{"formula": "PtAu2F6", "space_group": "P2_1/c", "property": "relaxed structure and formation energy", "method": {"name": "r²SCAN+rVV10", "program": "dft", "known_error": "On layered crystals in our tests, it missed measured formation enthalpies by 0.08 eV per atom and volumes by 1.9% on average; but in 131 F-rich crystals, r²SCAN+rVV10, mostly without a U, made every volume smaller than the measured one, by 6% on average. Its competing phases and elements may have used one too. Put on one zero, their energies agreed within 0.13 meV per atom in nine of ten, but about one magnetic run in fifty ended in another state."}, "notes": ["The values with spin–orbit coupling rest on a further run, with no atom moved. All the others leave it out.", "The hull is built from a list of measured and predicted phases of these elements, in the same method. Most of those were relaxed by a learned potential and then loosely by DFT, which in a few left the potential's cell as it was.", "In our tests the cohesive energies of 22 transition metals missed by 0.4 eV per atom on average, and a compound carries its elements' errors in proportion.", "A label such as F1 counts that element's sites, in the structure's order.", "The formation energy is relative to fcc Pt, fcc Au and F₂ molecules.", "Our list of phases has no other structure of this formula, so none was compared."], "caution": "Some of these results are doubtful; see the notes after them.", "values": {"formation_energy_eV_per_atom": -1.107, "energy_above_hull_meV_per_atom": 66, "cohesive_energy_eV_per_atom": 3.23, "band_gap_eV": 0.68, "gap_is_direct": false, "least_direct_gap_eV": 0.89, "density_g_per_cm3": 9.13, "volume_Å3_per_atom": 14.2, "magnetic_order": "none", "formation_energy_with_spin_orbit_eV_per_atom": -1.108, "band_gap_with_spin_orbit_eV": 0.62, "least_direct_gap_with_spin_orbit_eV": 0.79, "dimensions_of_bonding": 2, "is_polar": false, "nearest_neighbours_Å": {"Pt–F": 1.93, "Au–F": 2.12}, "neighbours": {"Pt": "6 F (2 at 1.93 and 4 at 1.96 Å) [PtF₆ octahedron, angles 86 to 94°]", "Au": "2 F at 2.12 Å (177° apart) and 2 Au at 2.80 Å [2 more F at 2.83 to 2.90 Å]", "F1": "1 Pt at 1.93 Å", "F2": "1 Pt at 1.96 Å and 1 Au at 2.12 Å (Pt–F–Au 116°)", "F3": "1 Pt at 1.96 Å and 1 Au at 2.12 Å (Pt–F–Au 120°)"}, "shortest_distances_of_other_pairs_Å": {"Pt–Au": 3.46}, "lowest_mixture_of_other_formulas": [{"formula": "PtAuF6", "space_group": "P-1", "share_of_atoms": 0.889, "formation_energy_eV_per_atom": -1.32, "structure_is_by_analogy": true}, {"formula": "Au", "share_of_atoms": 0.111}], "energy_above_that_mixture_meV_per_atom": 66}, "structure": {"cell": {"a": 5.413, "b": 5.523, "c": 8.653, "beta": 98.77}, "sites": [["Pt", "2a", 0, 0, 0], ["Au", "4e", 0.4569, 0.1961, 0.7503], ["F", "4e", 0.0222, 0.5079, 0.7249], ["F", "4e", 0.2152, 0.2135, 0.5328], ["F", "4e", 0.3064, 0.6943, 0.5302]], "relaxed_in": "r²SCAN+rVV10", "before_relaxation": {"source": "a calculated one from the Alexandria database", "space_group": "P2_1/c", "cell": {"a": 5.505, "b": 5.524, "c": 10.733, "beta": 106.02}, "sites": [["Pt", "2a", 0, 0, 0], ["Au", "4e", 0.4381, 0.1937, 0.761], ["F", "4e", 0.0026, 0.5603, 0.6807], ["F", "4e", 0.2003, 0.203, 0.5661], ["F", "4e", 0.3281, 0.6786, 0.5428]]}}, "notes_on_the_results": {"notes": ["DFT reaches this structure both by itself and after a learned potential has taken the relaxation's first steps. No distortion of lower symmetry was looked for, except any that an order of spins or orbitals brings, so the crystal may be unstable against one.", "With a gap as narrow as this crystal's, r²SCAN+rVV10 can put the wrong valley lowest, as it does in Ge.", "The crystal's relaxation moved far from the starting structure.", "The strongest bonds, judged by their lengths, form layers, and the shortest contact between those is F–F at 2.77 Å.", "No moments survive from a start with parallel spins.", "The band gap is indirect, from Γ to the zone-boundary point k = (0.5, 0.5, 0). The least direct gap lies at Γ. Here k is in the reciprocal axes of the conventional cell.", "In our tests on compounds of Rh, Ir, Pd, Pt or Au with oxygen or a halogen, so narrow a gap in r²SCAN+rVV10 was typically 45 to 65% narrower than HSE06's, which may itself be too wide."]}, "run_times": {"relaxation_and_ground_state": ["The learned potential PET-MAD, first guess at the structure, which DFT may not use (18 atoms): 20 s on 4 vCPUs (Intel Xeon).", "r²SCAN+rVV10 single point, 4 runs (18 atoms): from 8 s (36 k-points, spin-polarised) to 18 s (192 k-points) on 16 vCPUs (AMD EPYC), summing to 50 s.", "r²SCAN+rVV10 single point (18 atoms, 48 k-points): 11 s on 4 vCPUs (AMD EPYC).", "r²SCAN+rVV10 relaxation, 5 runs (18 atoms): from 10 s (80 k-points, 2 steps) to 23 s (72 k-points, 11 steps) on 16 vCPUs, summing to 81 s.", "r²SCAN+rVV10 single point with band energies, 3 runs (18 atoms, 90 k-points): from 7 s (bands at 11 k-points) to 20 s (bands at 175 k-points) on 16 vCPUs (AMD EPYC), summing to 37 s.", "r²SCAN+rVV10+SOC single point with band energies (18 atoms, 48 k-points, bands at 14 k-points): 17 s on 16 vCPUs (AMD EPYC).", "Together these used 51 vCPU-minutes."]}}